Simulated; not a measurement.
{"formula": "CaSe4Br6", "space_group": "P-1", "property": "band gap", "method": {"name": "HSE06, without phonons or spin–orbit coupling, but for the values that name the coupling", "program": "dft", "known_error": "In our tests on 150 semiconductors to which it gave 1 to 4 eV, HSE06 missed the measured gap by 0.3 eV on average, and was up to about 1 eV too narrow in ionic ones."}, "notes": ["HSE06's band edges were sought on its k-mesh, at points where the ground state's bands lie at or near their edges, and where its own levels pointed to a narrower gap. So a place that symmetry doesn't fix is usually taken from those bands, and is only rough.", "Coordinates of k are in the reciprocal axes of the conventional cell."], "caution": "The crystal's structure or ground state is in some doubt; see the notes after the results.", "structure": {"cell": {"a": 6.583, "b": 7.034, "c": 8.155, "alpha": 81.2, "beta": 61.56, "gamma": 86.57}, "sites": [["Ca", "1a", 0, 0, 0], ["Se", "2i", 0.087, 0.5438, 0.66], ["Se", "2i", 0.2302, 0.6231, 0.3151], ["Br", "2i", 0.1229, 0.1383, 0.2612], ["Br", "2i", 0.2885, 0.6796, 0.9431], ["Br", "2i", 0.3612, 0.2218, 0.6424]], "relaxed_in": "r²SCAN+rVV10", "starting_structure": "a calculated one from the Alexandria database"}, "values": {"band_gap_eV": 2.29, "gap_type": "indirect", "valence_top_at": "near k = (0.12, 0.15, 0.22)", "conduction_bottom_at": "near k = (0.32, −0.12, 0.4)", "least_direct_gap_eV": 2.46, "least_direct_gap_at": "near k = (0.37, −0.1, 0.3)", "band_gap_with_spin_orbit_eV": 2.27}, "ground_state": {"method": "r²SCAN+rVV10", "program": "dft", "energy_above_hull_meV_per_atom": 44, "band_gap_eV": 1.66, "magnetic_order": "none"}, "notes_on_the_results": {"notes": ["The gap with spin–orbit coupling is HSE06's, less the 0.02 eV that the coupling takes from the gap in r²SCAN on this structure.", "The remaining notes are on the crystal's structure and ground state.", "The crystal's relaxation moved far from the starting structure."]}, "run_times": {"this_property": ["HSE06 single point with band energies (11 atoms, 36 k-points, bands at 11 k-points): 47 s on 16 vCPUs (Intel Xeon).", "r²SCAN single point (11 atoms, 36 k-points): 13 s on 4 vCPUs (Intel Xeon).", "r²SCAN single point (11 atoms, 120 k-points): 17 s on 16 vCPUs (Intel Xeon).", "r²SCAN single point with band energies, 2 runs (11 atoms, 36 k-points): 12 s (bands at 141 k-points) and 15 s (bands at 60 k-points) on 16 vCPUs (Intel Xeon).", "r²SCAN single point with band energies (11 atoms, 36 k-points, bands at 30 k-points): 21 s on 4 vCPUs (Intel Xeon).", "r²SCAN+SOC single point with band energies (11 atoms, 36 k-points, with a search for the band edges over many further k-points): 12 s on 16 vCPUs (Intel Xeon).", "Together these used 30 vCPU-minutes.", "Of these, the runs added for a study of the band edges with spin–orbit coupling (methods run: r²SCAN, r²SCAN+SOC) used 17 vCPU-minutes.", "A calculation may also rest on runs that weren't added for it."]}}